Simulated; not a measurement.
{"formula": "Cs2Rb3Br5", "space_group": "C2/m", "property": "point defect", "of": {"defect": "O on Br's site", "site": ["Br", "4i", 0.2076, 0, 0.3034]}, "method": {"name": "HSE06 supercell at one k-point, with the atoms held where r²SCAN+rVV10 left them after a search in PBEsol, and corrected for its size", "program": "VASP 6.6.1, with our DFT code for the band gap and the permittivities, and pydefect 0.10.1 for the correction"}, "notes": ["Charges from +3 to −1 were calculated, in a supercell of 50 atoms whose images lie 12.7 Å apart. There, at one mean-value k-point, away from Γ, VASP relaxed 23 defect structures with PBEsol, and then, with r²SCAN+rVV10, the best at each charge that the defect held. A relaxation stops, often at its first step in the second functional, once it is predicted to gain under 4 meV more in the first or 8 meV in the second, and that gain is counted. One that runs out of steps may have up to 50 meV left. The size correction (after Kumagai and Oba) uses a static permittivity of 4.7 to 5.9 by axis. Of three sites it is on the one that is lowest at a charge of −1, by 0.25 and 0.39 eV in PBEsol. Its other charges were started only there, and on another site its levels may differ.", "The remaining notes are on the crystal's structure and ground state.", "The gap of a halide in r²SCAN+rVV10 is typically 25 to 35% too narrow, by our tests."], "caution": "Some of these results are doubtful; see the notes after them.", "structure": {"cell": {"a": 17.857, "b": 4.737, "c": 12.73, "beta": 126.7}, "sites": [["Cs", "4i", 0.17, 0, 0.7689], ["Rb", "2a", 0, 0, 0], ["Rb", "4i", 0.3864, 0, 0.6265], ["Br", "2d", 0, 0.5, 0.5], ["Br", "4i", 0.2076, 0, 0.3034], ["Br", "4i", 0.4027, 0, 0.0834]], "relaxed_in": "r²SCAN+rVV10", "starting_structure": "a calculated one from the Alexandria database"}, "values": {"host_band_gap_eV": 5.2, "stable_charges": [1, 0, -1], "transition_levels": [{"charges": "+1/0", "above_valence_band_eV": 1.59, "below_conduction_band_eV": 3.6}, {"charges": "0/-1", "above_valence_band_eV": 3.48, "below_conduction_band_eV": 1.72}]}, "ground_state": {"method": "r²SCAN+rVV10", "program": "our DFT code", "energy_above_hull_meV_per_atom": 54, "magnetic_order": "none"}, "notes_on_the_results": {"notes": ["VASP then ran HSE06 on four of the defect's structures and on the perfect cell, with the atoms held. Those are the states that were stable in r²SCAN or might become so, and the hybrid hasn't tested any other charge. The valence-band top is the perfect cell's highest level, moved by r²SCAN's step from its k-point to the true top, and the gap of 5.2 eV is HSE06's by our DFT code.", "As the Fermi level rises through the gap, the defect's charge goes from +1 to 0, then −1. (+1/0) lies 1.59 eV above the valence-band top and 3.60 eV below the conduction-band bottom. (0/−1) lies 3.48 eV above the valence-band top and 1.72 eV below the conduction-band bottom.", "Counting from the valence-band top, the study from r²SCAN+rVV10's energies, in the same gap, has (+2/+1) at 0.03 eV; (+1/0) at 1.42 eV; (0/−1) at 3.25 eV.", "At a charge of −1, it has 4 Rb at 2.81 to 2.92 Å and 2 Cs at 2.99 Å, where Br had 4 Rb at 3.32 to 3.40 Å and 2 Cs at 3.69 Å, and 2 Cs atoms have moved 0.7 to 0.8 Å towards the defect's site. At a charge of 0, with one unpaired electron and 93% of the atoms' spin on one O, it has 4 Rb at 2.63 to 3.10 Å, where Br had 4 Rb at 3.32 to 3.40 Å and 2 Cs at 3.69 Å (of which 2 Cs are now 4.23 to 4.38 Å away), and lies 0.7 Å off the site. At a charge of +1, it has 1 Br at 1.83 Å, 1 Rb at 2.80 Å and 2 Cs at 3.00 Å, where Br had 4 Rb at 3.32 to 3.40 Å and 2 Cs at 3.69 Å (of which 3 Rb are now 5.28 to 5.92 Å away), and lies 2.5 Å off the site.", "At a charge of +2, HSE06 leaves a force of 1.2 eV/Å, net of any in the perfect cell, on an atom of a localised state that misses being stable by 0.13 eV, so that state might gain up to some tenths of an eV by relaxing.", "At a charge of +2 at least one starting structure didn't settle, or rearranged the whole cell, and is left out.", "At a charge of +1 it has moved so far that it is really an interstitial beside a vacancy. Only the nearest neighbours are listed, so longer bonds may be left out.", "HSE06 often makes so wide a gap too narrow, by a few tenths of an eV or, in the widest, by over 2 eV, so levels may lie further from one edge or both than is given, and one just inside the true gap may be missed."], "on_the_method": {"known_error": "Only two deep acceptors' levels were checked, which were 0.06 and 0.13 eV deeper than measured."}}, "run_times": {"this_property": ["Our DFT code, r²SCAN single point, 2 runs (10 atoms): 9 s (24 k-points) and 19 s (108 k-points) on 4 vCPUs (Intel Xeon).", "Our DFT code, r²SCAN single point with band energies (10 atoms, 24 k-points, bands at 74 k-points): 11 s on 16 vCPUs (Intel Xeon).", "Our DFT code, r²SCAN single point with band energies, 2 runs (10 atoms): 12 s (24 k-points, bands at 5 k-points) and 12 s (54 k-points, bands at 4 k-points) on 4 vCPUs (Intel Xeon).", "Our DFT code, HSE06 single point (10 atoms, 24 k-points): 62 s on 16 vCPUs (Intel Xeon).", "Our DFT code, r²SCAN DFPT Γ-point phonons, permittivity and Born charges with their ground state (10 atoms, 24 k-points, further k-points of its own for the field's response): 27 s on 16 vCPUs (Intel Xeon).", "pydefect, finite-size charge corrections, 27 runs: 2 to 3 s each on 4 vCPUs (AMD EPYC), summing to 65 s.", "Its runs, timed or not, include those on the perfect crystal, and the semilocal search for the defect's structures."]}}